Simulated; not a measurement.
{"film": "amorphous In–Ga–Zn oxide (In:Ga:Zn = 1:3:6)", "defect": "an oxygen vacancy", "method": "Plane-wave PAW DFT in VASP 6.6.1, with the potentials In_d, Ga_d_GW, Zn, O and H, at 450 eV, in a periodic amorphous cell of about 72 metal atoms, made self-consistent at the one k-point (¼, ¼, ¼). Each run begins with a rough one in PBEsol, which in a charged cell gives a BRMIX warning, as it starts from neutral atoms. Every run is a single point at a structure that r²SCAN relaxed in our DFT code, in a cell that a learned potential had quenched. A defect's structure is a minimum from a search about one site. It needn't be the lowest there, nor its charge the stable one. The cell has one defect for about 100 O, and a uniform background cancels any charge. Its O are matched to the perfect film's by the least movement, which also names any vacant site, and a distance from the defect is from the nearest of that site and its H. The O K edge is the absorption of X-rays by one O's 1s electron, in the dipole approximation, as the mean of three polarisations. The cell is made self-consistent, without spin, with a whole 1s electron or half of one taken from that O and from the cell, in the meta-GGA r²SCAN or LAK. With that density held, the empty levels are found at four special k-points. A line's energy is its level, plus the cost in total energy of the whole hole in the same functional, plus one constant for each method, which puts crystalline ZnO's highest peak at 537.6 eV, the median of seven published spectra, which span 1.1 eV. Lines are Gaussians, 1 eV wide at half height, and there are no vibrations or excitations of a second electron. Everything is for 528 to 548 eV. The edge is where the cross-section first reaches 0.25 Mb, the mean energy is weighted by it, and a peak is a maximum that stands out by 3% of the highest. An initial-state shift is the depth of r²SCAN's 1s level with no hole, less the mean in the perfect cell. For that, the levels of the half of the atoms that lie furthest from the defect are aligned with the perfect cell's. The O is the hydroxyl's, or at a vacancy the one within 4 Å whose level the vacancy changes most, up or down. It's compared with the O at the same site of the perfect film. A film's spectrum would be the mean over all its O. In, Ga and Zn count as bonded to O within 2.65, 2.35 and 2.5 Å, and to H within 2.45, 2.2 and 2.25, and H to O within 1.3.", "film's_making": "The film is modelled by 8 cubic, periodic and stoichiometric cells of 154 atoms, with no surface and no hydrogen of their own. A learned potential cooled each from a melt, at 10 K/ps from 1,900 to 700 K, at no pressure. r²SCAN relaxed the cells to zero pressure, though a cube keeps a shear stress of about 1 GPa, and aged them: it put a vacancy (neutral, and +2) or a proton at each O, or a hydride beside each metal atom, relaxed, undid that and relaxed again, and kept any form that was over 0.04 eV lower with no O–O or metal–metal bond. A wider search can still find lower ones. A sputtered or ALD film isn't made so, and its structure may differ.", "known_errors": "At three sites in r²SCAN with a whole hole, a 3×3×3 mesh in place of the four k-points changed the cross-section by 1% on average, and moved the edge and peaks by at most 0.1 eV, though a faint peak can come or go. No larger cell was tried, and no second code has repeated a spectrum.", "lab_check": "Six measured peaks of crystalline β-Ga₂O₃, In₂O₃ and Mg(OH)₂ were compared with our nearest ones. On the scale that we had fixed beforehand, from the highest peaks of ZnO and MgO, r²SCAN's with a whole hole were 1.0 eV off on average, or 30% of the peaks' spacing, which misses our bar of 15%. That matched different peaks of MgO, so after seeing the spectra we set the scale here on ZnO alone. On it the miss is 0.5 eV (15%) with a whole hole in either functional, which is no fresh test. Half a hole does as well on the oxides, but gives no separate first peak in the hydroxide. The heights weren't checked, and we found no measured spectrum of a film like these or of a defect.", "series": "O K edges: oxygen vacancies in amorphous In–Ga–Zn oxide (In:Ga:Zn = 1:3:6)", "cell": {"name": "cell 6, site 96", "atoms_with_no_defect": "In7 Ga21 Zn42 O84", "side_Å": 12.43, "film's_density_g/cm³": 5.44}, "charge": "0", "metals_about_the_vacant_site_in_the_perfect_film": "In3Zn", "atoms_within_4_Å_of_the_defect_or_described_below,_by_their_numbers_in_this_cell,_xyz_in_Å": "the vacant site: 0.00 0.00 0.00; In 6: 0.93 -0.96 1.54; Zn 60: -2.40 0.32 0.22; In 1: -0.30 0.64 -2.35; In 4: 2.15 1.13 -0.49; O 93: 0.39 2.40 -1.11; O 145: -1.56 1.70 1.41; O 101: 1.75 0.07 -2.23; O 126: -0.74 -2.36 1.41; O 79: -0.87 -1.54 -2.41; In 0: -0.85 -2.82 -0.62; O 106: -2.35 0.79 -1.88; O 103: -2.68 -1.59 -0.33; O 100: 3.01 -0.25 0.91; Zn 30: -0.72 3.14 0.38; In 5: -0.79 1.04 3.27; Ga 18: -2.83 -1.08 -2.12; O 134: 0.63 -0.46 3.64; O 77: 1.20 -3.55 -0.67", "about_this_form": ["In r²SCAN this form's highest filled level lies over the conduction edge or within 0.3 eV of it, so in a larger cell the band may take its electrons."], "O": "atom 100", "is": "the most changed O within 4 Å", "neighbours_(and_how_many_O_each_metal_has)": "Zn at 1.95 Å (4 O), Zn at 1.97 Å (4 O), In at 2.14 Å (5 O), In at 2.28 Å (4 O)", "from_the_defect_Å": 3.15, "in_the_perfect_film": "Zn at 2.03 Å (4 O), Zn at 2.03 Å (4 O), In at 2.16 Å (6 O), In at 2.16 Å (5 O)", "moved_from_there_Å": 0.21, "initial-state_shift_in_r²SCAN_eV": 0.03, "of_which_the_change_from_the_perfect_film_eV": -0.41, "absorption_in_the_perfect_film": {"cross-section_in_Mb_at_every_0.5_eV_from_528_eV": {"r²SCAN, whole hole": "0.00 0.00 0.00 0.00 0.00 0.01 0.04 0.11 0.29 0.66 1.05 1.15 1.00 0.86 0.71 0.61 0.64 0.72 0.83 0.92 0.84 0.71 0.61 0.53 0.51 0.50 0.49 0.47 0.44 0.38 0.32 0.28 0.28 0.31 0.30 0.26 0.26 0.28 0.31 0.32 0.30", "r²SCAN, half a hole": "0.00 0.00 0.00 0.00 0.00 0.03 0.08 0.17 0.35 0.62 0.92 1.13 1.14 1.02 0.84 0.73 0.72 0.76 0.97 1.11 1.05 0.92 0.79 0.72 0.67 0.66 0.65 0.63 0.57 0.47 0.38 0.36 0.39 0.37 0.32 0.30 0.32 0.34 0.34 0.32 0.32", "LAK, whole hole": "0.00 0.00 0.00 0.00 0.00 0.01 0.05 0.12 0.31 0.68 1.07 1.14 0.97 0.81 0.69 0.62 0.64 0.71 0.81 0.87 0.79 0.67 0.59 0.52 0.49 0.47 0.47 0.45 0.42 0.36 0.32 0.28 0.27 0.31 0.30 0.26 0.25 0.28 0.31 0.32 0.29"}, "peaks_in_eV_(and_Mb)": {"r²SCAN, whole hole": "533.4 (1.16), 537.5 (0.92), 544.6 (0.31)", "r²SCAN, half a hole": "533.8 (1.16), 537.5 (1.12), 546.8 (0.35)", "LAK, whole hole": "533.3 (1.16), 537.4 (0.87), 544.7 (0.31)"}, "edge_eV": {"r²SCAN, whole hole": 531.92, "r²SCAN, half a hole": 531.75, "LAK, whole hole": 531.89}, "mean_energy_eV": {"r²SCAN, whole hole": 538.12, "r²SCAN, half a hole": 538.31, "LAK, whole hole": 538.09}}, "absorption_with_the_defect": {"cross-section_in_Mb_at_every_0.5_eV_from_528_eV": {"r²SCAN, whole hole": "0.00 0.00 0.00 0.00 0.01 0.06 0.22 0.44 0.57 0.60 0.64 0.75 0.75 0.72 0.72 0.72 0.71 0.78 0.92 0.93 0.76 0.60 0.55 0.56 0.56 0.55 0.53 0.45 0.39 0.35 0.31 0.31 0.32 0.31 0.29 0.29 0.31 0.33 0.32 0.29 0.30", "r²SCAN, half a hole": "0.00 0.00 0.00 0.01 0.08 0.21 0.38 0.51 0.58 0.62 0.72 0.75 0.75 0.84 0.85 0.78 0.74 0.90 1.11 1.08 0.88 0.76 0.75 0.73 0.72 0.72 0.65 0.56 0.49 0.42 0.40 0.40 0.38 0.35 0.34 0.36 0.38 0.36 0.32 0.31 0.33", "LAK, whole hole": "0.00 0.00 0.00 0.00 0.01 0.08 0.24 0.45 0.56 0.59 0.65 0.73 0.71 0.71 0.71 0.71 0.70 0.77 0.89 0.86 0.70 0.58 0.53 0.54 0.54 0.53 0.50 0.42 0.37 0.34 0.30 0.31 0.31 0.30 0.28 0.29 0.32 0.33 0.31 0.28 0.29"}, "peaks_in_eV_(and_Mb)": {"r²SCAN, whole hole": "533.7 (0.77), 537.3 (0.95), 546.6 (0.33)", "r²SCAN, half a hole": "534.8 (0.85), 537.2 (1.14), 546.0 (0.38)", "LAK, whole hole": "533.6 (0.73), 537.2 (0.90), 546.4 (0.33)"}, "edge_eV": {"r²SCAN, whole hole": 531.07, "r²SCAN, half a hole": 530.63, "LAK, whole hole": 531.01}, "mean_energy_eV": {"r²SCAN, whole hole": 538.16, "r²SCAN, half a hole": 538.17, "LAK, whole hole": 538.11}}, "change_from_the_perfect_film_eV": {"edge": {"r²SCAN, whole hole": -0.85, "r²SCAN, half a hole": -1.12, "LAK, whole hole": -0.88}, "mean energy": {"r²SCAN, whole hole": 0.03, "r²SCAN, half a hole": -0.13, "LAK, whole hole": 0.02}}, "run_times": ["r²SCAN ground state, with core levels and field gradients, in VASP, 2 runs (153 to 154 atoms): 434 to 506 s each on 16 vCPUs (AMD EPYC, Intel Xeon).", "r²SCAN single point with a core hole, and its absorption at that density, in VASP, 2 runs (153 to 154 atoms): 1,882 to 3,697 s each on 16 vCPUs (AMD EPYC).", "r²SCAN single point with half a core hole, and its absorption at that density, in VASP, 2 runs (153 to 154 atoms): 1,990 to 2,014 s each on 16 vCPUs (AMD EPYC, Intel Xeon).", "LAK single point with a core hole, and its absorption at that density, in VASP, 2 runs (153 to 154 atoms): 1,293 to 1,881 s each on 16 vCPUs (AMD EPYC, Intel Xeon).", "LAK ground state, with core levels and field gradients, in VASP, 2 runs (153 to 154 atoms): 538 to 616 s each on 16 vCPUs (AMD EPYC, Intel Xeon)."]}